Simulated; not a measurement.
{"fragment": "CH3OH", "formula": "CH4O", "covered_by": "PhEt*, 3 in the cell, or 1.8 a nm²", "abbreviations": {"PhEt": "ethylbenzene, C8H10"}, "face": "Ru(10-15)", "about": "Part of a network of reactions for the thermal atomic layer deposition of Ru on itself. The slab was cut from the crystal at rev-vdW-DF2's lattice (a = 2.711, c = 4.276 Å), and is 7.2 Å thick, with its lowest 50% of atoms held. It has narrow (0001) terraces, between steps of both close-packed sorts. In rev-vdW-DF2's tests of this slab with Cl, CO and an adatom, a finer k-mesh than the energies' moved an energy of adsorption by up to 0.01 eV (0.6%), a wider cell (where the site was the same) by 0.01 eV (0.6%), and more held layers by 0.13 eV (7.0%), where the percentages are of those energies' mean size.", "method": "Plane-wave PAW DFT in our DFT code. rev-vdW-DF2 made the structures and vibrations, from starts that learned potentials proposed, and r²SCAN+rVV10, optB88-vdW and RPBE are single points on those structures. optB88-vdW is close kin to rev-vdW-DF2, so their agreement shows little. RPBE has no dispersion, so it binds large fragments too weakly, to the slab and to each other. A star marks what is adsorbed. Energies are electronic, with no zero-point energy unless they say so. PET-MAD ran with D3 dispersion. The slab is Ru100, with its lowest 50 atoms held, in a cell of 1.69 nm² by 25 Å, with a dipole correction. Its k-mesh is 2×2 shifted for structures and 2×2 shifted for energies, which are extrapolated from a Gaussian smearing of 0.2 eV. Each energy had a search for lower electronic states. rev-vdW-DF2's also tested for a magnet, and the other methods have spin only where it found one. In a bond or a structure the slab's atoms are marked (s) and the layer's (l), and z is from the slab's highest atom under the layer alone. Atoms count as bonded within 1.22 times the sum of their covalent radii plus 0.1 Å, and hollows of different stacking aren't told apart. Wavenumbers are with the slab held still, so by the reduced mass the stretch of a bond to one of its atoms is too low, by up to about half where that atom is much the lighter. The layer is held still too, so the stretch of a heavy atom's bond to one of its light atoms can be several times too low. The layer's copies are spectators, and whatever the equation names is added to them. Every structure has that same count, which stay whole on the slab but are arranged anew, and its energy is taken against the layer alone, as its own search arranged it, which needn't be the lowest way. What is added can squeeze the spectators into the rest of a small cell, which can cost more than on a wide face at this coverage. Only a metal atom that is added, bare or in a complex, may bond to spectators, and not if one of its ligands is their like. Any other bond to one counts as another species, and so as another step. Whether such a layer would form, or last at a process's temperature, isn't tested here.", "the_layer_alone_in_rev-vdW-DF2": {"copies_by_their_bonds": {"C to 1 Ru (×6)": 2, "C to 1 Ru (×5)": 1}}, "known_errors": ["Against 9 binding energies of H, O and small molecules on Ru, Rh and Ir, derived from measurements, the mean absolute error was 0.33 eV (29% of the mean size) in rev-vdW-DF2, 0.49 (43%) in r²SCAN+rVV10, 0.33 (29%) in optB88-vdW and 0.29 (25%) in RPBE. In rev-vdW-DF2, all of them were too strong. RPBE's error is mostly that of NH₃ and two alkanes, which it binds too weakly or not at all. In rev-vdW-DF2, 7 differences between them of over 0.2 eV (0.61 on average) were 25% off, and 100% had the right sign. So rev-vdW-DF2 missed our pass mark (0.2 eV and 25%, with differences under 50% off and 85% right in sign). Trends between faces are barely tested. No measured case had a halogen, a precursor or a large ligand, or was on Mo or a compound.", "That check is of clean faces. Among spectators only two values were checked, water's binding among O on Ru and CO's barrier to burning among O on Rh (with 0.44 of a layer, against the measured 0.5), and the mean absolute error was 0.18 eV (20% of the mean size) in rev-vdW-DF2, 0.33 (37%) in r²SCAN+rVV10, 0.18 (21%) in optB88-vdW and 0.27 (30%) in RPBE. These are too few for a pass.", "A lower arrangement may exist. A fragment that is no step's reactant has seldom had such a start.", "Of 161 random states and tops on covered faces, a search twice as long from another seed found one lower by over 0.1 eV for 29 (18%), by 1.12 eV at most, and only a higher one for 25. It found one for 1 of the 2 that had none.", "In 14 random cases with no spin in the narrower cells, VASP's r²SCAN+rVV10 gave the saddles' heights over their two ends within 0.008 eV of this program's on average (1.0% of their mean size), and 0.04 eV at worst."], "search": "The learned potential PET-MAD relaxed 56 starts, and then 48 changes to the lowest. Another learned potential relaxed the lowest again. DFT relaxed 4 of the proposed structures.", "reaction": "CH3OH(g) → CH3OH*", "its_energy_eV": {"covered": {"rev-vdW-DF2": -0.65, "r²SCAN+rVV10": -0.79, "optB88-vdW": -0.71, "RPBE": 0.11, "range": "0.90 eV, 159% of their mean size (0.14 eV without RPBE)", "signs": "differ, but only by RPBE's"}, "clean": {"rev-vdW-DF2": -1.02, "r²SCAN+rVV10": -1.19, "optB88-vdW": -1.04, "RPBE": -0.41}}, "rise_from_the_clean_face_eV": {"rev-vdW-DF2": 0.37, "r²SCAN+rVV10": 0.41, "optB88-vdW": 0.33, "RPBE": 0.52, "range": "0.19 eV, 47% of their mean size (0.08 eV without RPBE)", "signs": "agree"}, "in_rev-vdW-DF2": {"bonded": "O to 1 Ru", "bonded_on_the_clean_face": "O to 1 Ru", "bonds_to_the_slab_Å": {"O5–Ru(s)": [2.35]}, "own_bonds_Å": {"C1–H2": 1.1, "C1–H3": 1.1, "C1–H4": 1.1, "C1–O5": 1.44, "O5–H6": 0.99}, "bader_charge_e": -0.03, "bader_charges_e": {"C1": 0.45, "H2": 0.01, "H3": 0.03, "H4": 0.02, "O5": -1.08, "H6": 0.53}, "work_function_eV": {"the_layer_alone": 3.6, "with_it": 3.4}, "wavenumbers_cm-1": "46 72 127 133 178 219 532 963 1040 1124 1296 1404 1433 1438 2914 2986 3032 3266", "to_the_nearest_spectators_Å": ["O5–H(l) 2.13", "H3–H(l) 2.45", "H4–H(l) 2.47"], "structure_Å": "C1 0.00 0.00 3.08; H2 0.60 -0.05 4.00; H3 -1.02 0.32 3.32; H4 -0.04 -0.99 2.59; O5 0.55 0.99 2.18; H6 1.42 0.66 1.83; Ru(s) -0.19 1.01 -0.04; H(l) -0.13 3.00 2.30; H(l) -2.54 -0.12 1.46; H(l) -0.80 -3.26 1.99"}, "notes": ["Some of the clean face's values are from a cell of another width."], "run_times": ["a search for a fragment's layers with the learned potential PET-MAD (190 atoms): 4,506 s on 16 vCPUs (AMD EPYC).", "anneals by molecular dynamics, and relaxations with a learned potential, and not DFT (154 atoms): 36 s on one shared H100.", "relaxations with a learned potential, and not DFT, 2 runs (154 to 160 atoms): 2 s each on one shared H100.", "rev-vdW-DF2 relaxation of a slab in our DFT code, 8 runs (154 to 160 atoms): 448 to 1,793 s each on 16 vCPUs (AMD EPYC, Intel Xeon).", "rev-vdW-DF2 single point on a slab in our DFT code, with a search for lower electronic states, 4 runs (154 to 160 atoms): 62 to 994 s each on 16 vCPUs (AMD EPYC).", "a search for a fragment's poses with the learned potential PET-MAD (106 atoms): 294 s on 16 vCPUs (Intel Xeon).", "a search for a fragment's poses among spectators with the learned potential PET-MAD (160 atoms): 1,007 s on 16 vCPUs (AMD EPYC).", "r²SCAN+rVV10 single point on a slab in our DFT code, with a search for lower electronic states, 2 runs (154 to 160 atoms): 315 to 461 s each on 16 vCPUs (AMD EPYC).", "optB88-vdW single point on a slab in our DFT code, with a search for lower electronic states, 2 runs (154 to 160 atoms): 118 to 121 s each on 16 vCPUs (AMD EPYC).", "RPBE single point on a slab in our DFT code, with a search for lower electronic states, 2 runs (154 to 160 atoms): 151 to 196 s each on 16 vCPUs (Intel Xeon).", "rev-vdW-DF2 force constants of an adsorbate by finite differences in our DFT code (160 atoms): 3,332 s on 16 vCPUs (Intel Xeon)."]}